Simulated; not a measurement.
{"formula": "Y4Rh2Cu", "space_group": "R-3m", "property": "relaxed structure and formation energy", "method": {"name": "r²SCAN", "program": "dft", "known_error": "On alloys and other crystals with few anions or none in our tests, it missed measured formation enthalpies by 0.05 eV per atom and volumes by 1.5% on average. Its competing phases and elements may have used any of our builds. Put on one zero, their energies agreed within 0.13 meV per atom in nine of ten, but about one magnetic run in fifty ended in another state."}, "notes": ["A learned potential took the relaxation's first steps, and DFT finished it. No distortion of lower symmetry was looked for, except any that an order of spins or orbitals brings, so the crystal may be unstable against one.", "The hull is built from a list of measured and predicted phases of these elements, in the same method. Most of those were relaxed by a learned potential and then loosely by DFT, which in a few left the potential's cell as it was.", "In our tests the cohesive energies of 22 transition metals missed by 0.4 eV per atom on average, and a compound carries its elements' errors in proportion.", "The states at the Fermi level are averaged over about 0.1 eV.", "A label such as Y1 counts that element's sites, in the structure's order.", "The formation energy is relative to hcp Y (ferromagnetic in r²SCAN, unlike the real metal; the moments lower that metal by about 40 meV per Y atom), fcc Rh and fcc Cu.", "Our list of phases has no other structure of this formula, so none was compared."], "values": {"formation_energy_eV_per_atom": -0.573, "energy_above_hull_meV_per_atom": 50, "cohesive_energy_eV_per_atom": 5.04, "band_gap_eV": 0.0, "states_at_fermi_level_per_eV_per_atom": 0.68, "unenhanced_sommerfeld_coefficient_mJ_per_K2_per_mol_of_atoms": 1.61, "density_g_per_cm3": 6.52, "volume_Å3_per_atom": 22.75, "magnetic_order": "none", "dimensions_of_bonding": 3, "is_polar": false, "nearest_neighbours_Å": {"Y–Rh": 2.94, "Y–Cu": 2.97}, "neighbours": {"Y1": "4 Rh (1 at 2.96 and 3 at 2.98 Å), 1 Cu at 2.98 Å and 6 Y (3 at 3.38 and 3 at 3.41 Å)", "Y2": "4 Rh (3 at 2.94 and 1 at 2.96 Å), 3 Cu at 2.97 Å and 6 Y (3 at 3.41 and 3 at 3.46 Å)", "Rh": "8 Y (3 at 2.94, 2 at 2.96 and 3 at 2.98 Å) and 3 Cu at 3.39 Å", "Cu": "8 Y (6 at 2.97 and 2 at 2.98 Å) and 6 Rh at 3.39 Å"}, "lowest_mixture_of_other_formulas": [{"formula": "Y5Rh3", "space_group": "P4/ncc", "share_of_atoms": 0.571, "formation_energy_eV_per_atom": -0.737, "structure_is_by_analogy": true}, {"formula": "Y2RhCu", "space_group": "P2_1/m", "share_of_atoms": 0.286, "formation_energy_eV_per_atom": -0.583, "structure_is_from": "OQMD"}, {"formula": "YCu", "space_group": "Pnma", "share_of_atoms": 0.143, "formation_energy_eV_per_atom": -0.242, "structure_is_from": "the Materials Project"}], "energy_above_that_mixture_meV_per_atom": 50}, "structure": {"cell": {"a": 4.832, "c": 23.63}, "sites": [["Y", "6c", 0, 0, 0.1262], ["Y", "6c", 0, 0, 0.3766], ["Rh", "6c", 0, 0, 0.2515], ["Cu", "3a", 0, 0, 0]], "relaxed_in": "r²SCAN", "before_relaxation": {"source": "a calculated one from the Alexandria database", "space_group": "R-3m", "cell": {"a": 4.863, "c": 23.786}, "sites": [["Y", "6c", 0, 0, 0.1262], ["Y", "6c", 0, 0, 0.3768], ["Rh", "6c", 0, 0, 0.2514], ["Cu", "3a", 0, 0, 0]]}}, "notes_on_the_results": {"notes": ["No lower state came from starting with parallel or opposed spins."]}, "run_times": {"relaxation_and_ground_state": ["The learned potential PET-MAD, first guess at the structure, which DFT may not use (7 atoms): 13 s on 4 vCPUs (Intel Xeon).", "r²SCAN single point, 11 runs: from 8 s (7 atoms, 64 k-points, spin-polarised) to 24 s (14 atoms, 121 k-points, spin-polarised, light settings) on 4 vCPUs (AMD EPYC), summing to 2.7 min.", "r²SCAN relaxation (7 atoms, 256 k-points, 5 steps): 15 s on 4 vCPUs (AMD EPYC).", "r²SCAN single point with band energies (7 atoms, 256 k-points, bands at 154 k-points): 17 s on 4 vCPUs (AMD EPYC).", "Together these used 14 vCPU-minutes."]}}